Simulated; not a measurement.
{"formula": "Sr4PdAg2", "space_group": "C2/m", "property": "electric field gradients and quadrupole couplings", "method": {"name": "r²SCAN", "program": "our DFT code", "known_error": "In our tests on 74 crystals, 83 quadrupole couplings of various elements lay typically 10% from the measured ones, and within 25% four times in five, though small ones can be far off."}, "notes": ["The gradients are for atoms at rest. Vzz is the tensor's principal value of largest size. A coupling is the size of eQVzz/h, for the isotope's tabulated quadrupole moment Q (Stone, IAEA, INDC(NDS)-0833, 2021). A site's number counts its element's sites in the structure's order.", "The gradient at Pd is what is left of large parts that cancel. In our repeats of gradients over 0.3 × 10²¹ V/m² that passed our other checks, our DFT code's and VASP's sizes differed by over a quarter at 3 of 36 sites of Pd and 12 of 55 of Pt."], "caution": "Some of these results are doubtful; see the notes after them.", "values": {"sites": {"Sr1": {"Vzz_1e21_V_per_m2": -5.2, "asymmetry": 0.58, "isotope": "87Sr", "quadrupole_coupling_size_MHz": 38.4, "highest_NQR_line_MHz": 6.22}, "Sr2": {"Vzz_1e21_V_per_m2": 5.0, "asymmetry": 0.13, "isotope": "87Sr", "quadrupole_coupling_size_MHz": 36.9, "highest_NQR_line_MHz": 6.14}, "Pd": {"Vzz_1e21_V_per_m2": -2.53, "asymmetry": 0.4, "Vzz_axis": "at 85° to its shortest bond (to Sr)", "isotope": "105Pd", "quadrupole_coupling_size_MHz": 40.3, "highest_NQR_line_MHz": 11.8}, "Ag": {"Vzz_1e21_V_per_m2": 5.84, "asymmetry": 0.17}}}, "structure": {"cell": {"a": 16.205, "b": 4.64, "c": 6.674, "beta": 103.23}, "sites": [["Sr", "4i", 0.1536, 0, 0.8145], ["Sr", "4i", 0.4169, 0, 0.7297], ["Pd", "2a", 0, 0, 0], ["Ag", "4i", 0.2361, 0, 0.3704]], "relaxed_in": "r²SCAN", "starting_structure": "a calculated one from the Alexandria database"}, "ground_state": {"method": "r²SCAN", "program": "our DFT code", "energy_above_hull_meV_per_atom": 36, "magnetic_order": "none"}, "notes_on_the_results": {"notes": ["By Löwdin's projections, Pd's d orbitals hold 9.47 electrons, and dxy + dx²−y² − (dxz + dyz)/2 − dz² is −0.02, with z along the axis of Vzz. These counts move charge from anions to cations, so they compare only between sites with like neighbours, and to about 0.03 electron. A positive imbalance makes Vzz more positive, but uneven p orbitals, which aren't counted, often outweigh it.", "At Sr1, Sr2 and Ag, a coarser mesh of k-points may change the gradient by up to a quarter, or by 0.04 × 10²¹ V/m² where it is small."]}, "run_times": {"this_property": ["Our DFT code, r²SCAN single point with electric field gradients, 2 runs (7 atoms): 17 s (800 k-points) and 32 s (1,764 k-points) on 16 vCPUs (AMD EPYC).", "Our DFT code, r²SCAN single point (7 atoms, 405 k-points): 13 s on 16 vCPUs (AMD EPYC).", "Together these used 17 vCPU-minutes."]}}